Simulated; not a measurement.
{"formula": "C5H11NO", "space_group": "P2_1/c", "property": "refractive index and optical absorption", "method": {"name": "r²SCAN+rVV10 by independent particles, moved to HSE06's gap, without excitons, local fields, phonons or spin–orbit coupling", "program": "dft", "known_error": "In our tests on three crystals of molecules or rare-gas atoms the refractive index was 6 to 9% too high, partly because their relaxed cells are denser than the measured ones."}, "notes": ["The onsets rest on HSE06's gap, which is too narrow in such crystals, and leave out excitons, which lower a real edge and so take back much of that error, or reverse it. In our two tests, that gap lay 0.3 and 0.4 eV above the measured edge of absorption.", "Coordinates of k are in the reciprocal axes of the conventional cell.", "The remaining notes are on the crystal's structure and ground state.", "In a crystal of molecules, the gap in r²SCAN+rVV10 was typically 35 to 45% narrower than by G₀W₀ in our tests."], "caution": "The crystal's structure or ground state is in some doubt; see the notes after the results.", "values": {"refractive_index_at_long_wavelengths": 1.56, "electronic_permittivity": 2.44, "refractive_index_at_589_nm": 1.57, "refractive_index_at_589_nm_by_polarisation": {"nearly perpendicular to the bc plane": 1.53, "along b": 1.55, "at 6° from c": 1.63}, "birefringence_at_long_wavelengths": 0.093, "birefringence_at_589_nm": 0.099, "abbe_number": 64, "onset_of_direct_absorption_at_1_per_μm_eV": 6.85, "onset_above_band_gap_eV": 0.03, "onset_of_direct_absorption_at_10_per_μm_eV": 7.15, "direct_absorption_at_589_nm_per_μm": 0, "efficiency_of_an_ideal_solar_cell_0.5_μm_thick_by_direct_absorption_percent": 0.0}, "structure": {"cell": {"a": 10.807, "b": 5.643, "c": 9.674, "beta": 104.69}, "sites": [["C", "4e", 0.1023, 0.0159, 0.3433], ["C", "4e", 0.1428, 0.2033, 0.4591], ["C", "4e", 0.2466, 0.1321, 0.934], ["C", "4e", 0.2898, 0.5427, 0.5561], ["C", "4e", 0.3822, 0.7289, 0.5311], ["H", "4e", 0.0269, 0.5969, 0.8638], ["H", "4e", 0.0658, 0.0971, 0.2384], ["H", "4e", 0.0594, 0.1903, 0.9657], ["H", "4e", 0.1829, 0.5966, 0.8371], ["H", "4e", 0.177, 0.1171, 0.5634], ["H", "4e", 0.2105, 0.0355, 0.8336], ["H", "4e", 0.2069, 0.6365, 0.5759], ["H", "4e", 0.3287, 0.2358, 0.9214], ["H", "4e", 0.3334, 0.0504, 0.1561], ["H", "4e", 0.4058, 0.6372, 0.2335], ["H", "4e", 0.4856, 0.4849, 0.1215], ["O", "4e", 0.4119, 0.7561, 0.9151], ["N", "4e", 0.4274, 0.6197, 0.1375]], "relaxed_in": "r²SCAN+rVV10", "starting_structure": "a measured one from the Crystallography Open Database"}, "ground_state": {"method": "r²SCAN+rVV10", "program": "dft", "energy_above_hull_meV_per_atom": 50, "magnetic_order": "none"}, "notes_on_the_results": {"notes": ["Every transition is moved up by 1.31 eV, which makes the least direct gap 6.85 eV, as in HSE06. The band gap in HSE06 is 6.82 eV, and without phonons nothing is absorbed between the two.", "The transition across r²SCAN+rVV10's least direct gap, at a point near k = (0.4, 0.22, −0.29), is weak: its Kane energy 2|p|²/m is 0.06 eV, as a mean over polarisations. That is summed over the 2 transitions within about 0.03 eV of the lowest. The first transition at that point whose mean Kane energy is 1 eV or more lies 0.47 eV higher.", "Some polarisation reaches 1 per μm at 6.85 eV, and at 7.08 eV all of them do, a spread of 0.24 eV. The first polarisation lies at 4° from c and the last along b, 90° apart. In between, the strongest absorption falls back to 0.29 per μm, at 7.02 eV.", "Up to 14 eV, the mean ε₂, smoothed by 0.1 eV, has peaks of 2.3 at 7.4 eV and 1.8 at 10.3 eV.", "The remaining notes are on the crystal's structure and ground state.", "Its volume ends 7% smaller than in the measured structure from which it began. The calculation leaves out thermal and zero-point expansion.", "Learned potentials relaxed some other structures of this formula and put them higher, and DFT didn't calculate them, so one may still be lower."]}, "run_times": {"this_property": ["HSE06 single point with band energies (72 atoms, 12 k-points, bands at 9 k-points): 42 s on 16 vCPUs (Intel Xeon).", "r²SCAN+rVV10 single point with independent-particle optics (72 atoms, 32 k-points, 16-point k-mesh for the optics, 246 bands, k·p interpolation between the k-points): 21 s on 16 vCPUs (AMD EPYC).", "r²SCAN+rVV10 single point with independent-particle optics (72 atoms, 32 k-points, 1 k-point for the optics, 115 empty bands): 33 s on 16 vCPUs (Intel Xeon).", "Together these used 26 vCPU-minutes."]}}